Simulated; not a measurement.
{"formula": "FrNa2NbO4", "space_group": "I-42m", "property": "electric field gradients and quadrupole couplings", "method": {"name": "r²SCAN", "program": "dft", "known_error": "In our tests on 74 crystals, 83 quadrupole couplings of various elements lay typically 10% from the measured ones, and within 25% four times in five, though small ones can be far off."}, "notes": ["The gradients are for atoms at rest. Vzz is the tensor's principal value of largest size. A coupling is the size of eQVzz/h, for the isotope's tabulated quadrupole moment Q (Stone, IAEA, INDC(NDS)-0833, 2021).", "We haven't compared a gradient at Fr with measurement, so the known error doesn't cover it.", "The values leave out spin–orbit coupling.", "The remaining notes are on the crystal's structure and ground state.", "Nearly all the compounds of Fr from which the hull is built are copies of like elements' compounds, so a missing competing phase is likelier than usual.", "In a wide-gap oxide of Ti, V, Nb, Ta, Mo or W, the gap in r²SCAN is typically 0 to 15% below the measured edge of absorption, by our tests.", "With spin–orbit coupling a gap in r²SCAN is usually too narrow, so it needn't be nearer the real one than the gap without."], "structure": {"cell": {"a": 6.049, "c": 8.089}, "sites": [["Fr", "2a", 0, 0, 0], ["Na", "4d", 0, 0.5, 0.25], ["Nb", "2b", 0, 0, 0.5], ["O", "8i", 0.1747, 0.1747, 0.3636]], "relaxed_in": "r²SCAN", "starting_structure": "a guess, made by putting other elements into another crystal's structure, with its cell estimated from like compounds, by learned potentials and a fit to DFT's volumes"}, "values": {"sites": {"Fr": {"Vzz_1e21_V_per_m2": -5.86, "asymmetry": 0.0}, "Na": {"Vzz_1e21_V_per_m2": 1.57, "asymmetry": 0.0, "Vzz_axis": "along c", "isotope": "23Na", "quadrupole_coupling_size_MHz": 3.96, "highest_NQR_line_MHz": 1.98}, "Nb": {"Vzz_1e21_V_per_m2": -3.95, "asymmetry": 0.0, "isotope": "93Nb", "quadrupole_coupling_size_MHz": 30.6, "highest_NQR_line_MHz": 5.1}, "O": {"Vzz_1e21_V_per_m2": -1.36, "asymmetry": 0.58, "isotope": "17O", "quadrupole_coupling_size_MHz": 0.844, "highest_NQR_line_MHz": 0.239}}}, "ground_state": {"method": "r²SCAN", "program": "dft", "energy_above_hull_meV_per_atom": 58, "magnetic_order": "none"}, "run_times": {"this_property": ["r²SCAN single point with electric field gradients (8 atoms, 7×7×7 k-mesh): 11 s on 4 vCPUs (Intel Xeon)."]}}